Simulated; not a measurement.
{"formula": "Si", "space_group": "Cmcm", "property": "point defect", "of": {"defect": "P on Si's site", "site": ["Si", "8f", 0, 0.0287, 0.0906]}, "method": {"name": "r²SCAN supercell at one k-point, searched from several starting structures in PBEsol, corrected for its size, and set against HSE06's band edges", "program": "VASP 6.6.1, with our DFT code for the band edges and the permittivity, and pydefect 0.10.1 for the correction", "known_error": "Twenty donors' levels were 0.15 eV from measured ones on average, but the seven deeper than 0.1 eV were 0.4 off and the worst 1.4; formation energies were 0.5 eV off for Schottky and Frenkel pairs, nearly all in halides, and a like calculation of neutral oxygen vacancies was 0.8 eV off."}, "notes": ["Only the nearest neighbours are listed, so longer bonds may be left out."], "caution": "Some of these results are doubtful; see the notes after them.", "structure": {"cell": {"a": 3.83, "b": 10.719, "c": 12.685}, "sites": [["Si", "8f", 0, 0.0287, 0.0906], ["Si", "8f", 0, 0.2427, 0.0549], ["Si", "8f", 0, 0.4287, 0.1573]], "relaxed_in": "r²SCAN", "starting_structure": "a calculated one from the Materials Project"}, "values": {"host_band_gap_eV": 1.03, "stable_charges": [1, 0], "further_charges_may_be_stable": true, "transition_levels": [{"charges": "+1/0", "above_valence_band_eV": 1.0, "below_conduction_band_eV": 0.03, "kind": "shallow donor"}], "formation_energy_with_fermi_level_at_valence_band_top_eV": {"+1": -0.06, "0": 0.94}, "formation_energy_with_fermi_level_in_mid_gap_eV": 0.46, "growth_for_these_energies": {"favours_the_defect": "most", "chemical_potentials_from_elements_at_0_K_eV": {"P": -0.47, "Si": 0.11}, "in_equilibrium_with": ["solid SiP from the Materials Project"]}}, "measured": ["Measured on Si (Fd-3m): defect level above the valence band 1.056 eV (for P, donor).", "Measured on Si (diamond, Fd-3m): defect level below the conduction band 0.045 eV (for P, donor).", "Measured on Si (Fd-3m): defect level below the conduction band 0.044 eV (for P, shallow donor).", "Measured on Si (cubic, Fd-3m): defect level below the conduction band 45 meV (for P, 298 K, donor)."], "ground_state": {"method": "r²SCAN", "program": "our DFT code", "energy_above_hull_meV_per_atom": 110, "magnetic_order": "none"}, "notes_on_the_results": {"notes": ["Charges from +1 to −1 were calculated, in a supercell of 60 atoms whose images lie 10.7 Å apart. There, at one mean-value k-point, away from Γ, VASP relaxed eleven defect structures with PBEsol, and then, with r²SCAN, the best at each charge that the defect held. A relaxation stops, often at its first step in the second functional, once it is predicted to gain under 4 meV more in the first or 8 meV in the second, and that gain is counted. One that runs out of steps may have up to 50 meV left. The size correction (after Kumagai and Oba) uses a static permittivity of 10.4 to 12.9 by axis. Of three sites it is on the one that is lowest at a charge of +1, by 0.05 and 0.14 eV in PBEsol. Its other charges were started only there, and on another site its levels may differ.", "Aligned by the mean electrostatic potential, HSE06's valence-band top lies 0.24 eV below r²SCAN's, and its conduction-band bottom 0.08 eV above r²SCAN's, whose gap is 0.71 eV with the supercell's settings. Unless it is said below, a deep level stays put while those edges move, so its depth changes by that edge's shift.", "The level (+1/0) is shallow: no deeper state of its electron was found by a search that began in PBEsol, and a hydrogen-like model with a calculated band mass of 0.3 free-electron masses binds it by roughly 0.031 eV.", "At a charge of +1, it has 4 Si at 2.33 Å, where Si had 4 Si at 2.34 to 2.38 Å.", "This form of Si lies 0.11 eV per atom above the element's lowest. Its atoms come from and go to the crystal itself, so that is their chemical potential, in any competing compound too.", "At a charge of −1 the extra electrons spread widely from each of the search's usual starting structures that settled in PBEsol, whose conduction band lies too low. So four distorted starting structures were relaxed again at a k-point where that band lies 0.45 eV higher. The lowest structure that kept those electrons localised wasn't the best at that charge back at the usual k-point. A DX centre isn't ruled out.", "With the Fermi level at the valence-band top, the formation energy is 2.44 eV at a charge of −1. By these runs that charge is never stable, and in a larger cell the defect may not keep it.", "With the Fermi level less than 0.06 eV above the valence-band top its energy is below zero, so it would form until it had pushed the Fermi level back.", "The remaining notes are on the crystal's structure and ground state.", "Another structure of this formula, a measured one (COD 4104917) in space group Fd-3m, lies 110 meV per atom below the crystal.", "At its size, the gap in r²SCAN is typically 20 to 40% too narrow, by our tests, and can be under half the real one."]}, "run_times": {"this_property": ["Our DFT code, r²SCAN single point (12 atoms, 40 k-points): 6 s on 4 vCPUs (AMD EPYC).", "Our DFT code, HSE06 single point with band energies (12 atoms, 96 k-points, bands at 2 k-points): 2.2 min on 16 vCPUs (AMD EPYC).", "Our DFT code, r²SCAN single point with band energies (12 atoms, 96 k-points, bands at 4 k-points): 9 s on 4 vCPUs (AMD EPYC).", "Our DFT code, r²SCAN DFPT Γ-point phonons, permittivity and Born charges with their ground state (12 atoms, 180 k-points, 640-point k-mesh for the density and further k-points of its own for the field's response): 2.1 min on 16 vCPUs (AMD EPYC).", "pydefect, finite-size charge corrections, 12 runs: 2 s each on 4 vCPUs (Intel Xeon), summing to 24 s.", "Its runs, timed or not, include those on the perfect crystal, and any on an element, but not those behind its hull of competing phases."]}}